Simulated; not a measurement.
{"formula": "Si3C", "space_group": "P-4m2", "property": "Seebeck coefficient against doping and temperature", "of": {"carriers": "electrons"}, "method": {"name": "Boltzmann equation at a constant relaxation time, on r²SCAN's bands with spin–orbit coupling", "program": "The DFT code and BoltzTraP2 26.3.1", "known_error": "In our tests on six undoped semimetals at 300 K, it had the wrong sign in four, and missed the measured coefficients by 9 to 177 μV/K. In later tests with the DFT code on ScAs and WSi₂, whose bands overlap by over 1 eV, it had the right signs, and missed their small coefficients by up to 7 μV/K. Our only test on a doped crystal whose bands overlap by over 0.1 eV in r²SCAN was Cu₃SbSe₄, which is really a semiconductor, and there it missed measured coefficients by up to 340 μV/K."}, "notes": ["BoltzTraP2 interpolated the bands from 740 k-points that symmetry leaves distinct, and misses further points near the edges by about 5 meV.", "Each mass is that of one parabolic band with as many electrons and the same conductivity or Seebeck coefficient. Those are of the electrons alone, and count the undoped crystal's own among them.", "The values without an axis are for grains of all orientations side by side.", "While one sign of carrier conducts, the coefficient depends on how the relaxation time changes with energy, and not on its length. The second set of values has scattering in proportion to the density of states, which in doped crystals missed measurements by more, nearly always falling short, and sometimes had the wrong sign. Among undoped semimetals it had the measured sign in CoSi, NbP, NbAs, TaAs and ScAs, but on r²SCAN's bands not in Fe₂VAl.", "Doping only moves the Fermi level in the static crystal's bands, which is crude at 10²¹ per cm³. Phonon drag and polarons are left out, and whether the crystal can be so doped or so heated isn't calculated."], "caution": "Some of these results are doubtful; see the notes after them.", "structure": {"cell": {"a": 3.429, "c": 5}, "sites": [["Si", "1a", 0, 0, 0], ["Si", "2g", 0, 0.5, 0.297], ["C", "1c", 0.5, 0.5, 0.5]], "relaxed_in": "r²SCAN", "starting_structure": "an ordered model of a disordered alloy, made by putting other elements into a structure from the Materials Project or the Crystallography Open Database and relaxing it with the learned potential PET-OMat"}, "values": {"net_doping_per_cm3": [1e+18, 1e+19, 1e+20, 1e+21], "seebeck_coefficient_microvolt_per_K": {"300 K": [12, 11, 2, -21], "600 K": [34, 33, 21, -38], "900 K": [50, 49, 37, -46]}, "seebeck_coefficient_with_scattering_by_density_of_states_microvolt_per_K": {"300 K": [16, 15, 4, -15], "600 K": [-13, -13, -23, -32], "900 K": [-32, -33, -39, -41]}, "seebeck_coefficient_by_axis_microvolt_per_K": {"a": {"300 K": [22, 21, 13, -21], "600 K": [50, 49, 37, -37], "900 K": [70, 69, 57, -43]}, "c": {"300 K": [-31, -32, -39, -20], "600 K": [-34, -35, -42, -39], "900 K": [-37, -38, -44, -55]}}, "conductivity_over_relaxation_time_1e18_per_ohm_m_s": {"300 K": [37, 37, 37, 65], "600 K": [45, 45, 44, 66], "900 K": [55, 55, 54, 69]}, "conductivity_over_relaxation_time_by_axis_1e18_per_ohm_m_s": {"a": {"300 K": [46, 45, 44, 70], "600 K": [55, 54, 52, 71], "900 K": [67, 67, 64, 75]}, "c": {"300 K": [21, 21, 23, 55], "600 K": [25, 26, 27, 56], "900 K": [31, 31, 32, 57]}}, "undoped_seebeck_coefficient_microvolt_per_K": {"300 K": 12, "600 K": 34, "900 K": 50}, "undoped_seebeck_coefficient_with_scattering_by_density_of_states_microvolt_per_K": {"300 K": 16, "600 K": -12, "900 K": -32}, "undoped_seebeck_coefficient_by_axis_microvolt_per_K": {"a": {"300 K": 22, "600 K": 50, "900 K": 70}, "c": {"300 K": -31, "600 K": -34, "900 K": -37}}, "undoped_conductivity_over_relaxation_time_1e18_per_ohm_m_s": {"300 K": 37, "600 K": 45, "900 K": 55}, "undoped_conductivity_over_relaxation_time_by_axis_1e18_per_ohm_m_s": {"a": {"300 K": 46, "600 K": 55, "900 K": 67}, "c": {"300 K": 21, "600 K": 25, "900 K": 31}}, "undoped_carriers_of_each_sign_per_cm3": {"300 K": 1.6e+20, "600 K": 2.2e+20, "900 K": 3.2e+20}, "fermi_level_above_the_conduction_band_bottom_eV": {"300 K": [0.19, 0.19, 0.21, 0.44], "600 K": [0.19, 0.2, 0.21, 0.44], "900 K": [0.21, 0.21, 0.23, 0.44]}, "conductivity_mass_in_electron_masses": {"300 K": [0.25, 0.26, 0.28, 0.43], "600 K": [0.31, 0.31, 0.33, 0.43], "900 K": [0.36, 0.36, 0.37, 0.43]}, "seebeck_mass_in_electron_masses": {"300 K": [0.77, 0.78, 0.84, 0.7], "600 K": [0.78, 0.78, 0.79, 0.71], "900 K": [0.77, 0.77, 0.77, 0.73]}, "highest_power_factor_over_relaxation_time_1e10_W_per_m_K2_s": {"300 K": 2.9, "600 K": 9.4, "900 K": 15}, "doping_at_that_power_factor_per_cm3": {"300 K": 9e+20, "600 K": 1e+21, "900 K": 1e+21}, "seebeck_coefficient_at_that_power_factor_microvolt_per_K": {"300 K": -22, "600 K": -38, "900 K": -46}, "overlap_of_these_bands_eV": 0.35}, "ground_state": {"method": "r²SCAN", "program": "dft", "energy_above_hull_meV_per_atom": 412, "magnetic_order": "none"}, "notes_on_the_results": {"notes": ["The undoped crystal's own electrons and holes change the coefficient by 10 μV/K or more up to 10²⁰ per cm³ at 300 K, up to 10²⁰ at 600 K and up to 10²¹ at 900 K, and the second set's often at heavier doping and lower temperature too. Those values, of which some even have their sign reversed, hang on the overlap, and on giving electrons and holes the same relaxation time. r²SCAN can close a real gap. HSE06 gives these bands no gap.", "The bands have an overlap of 0.35 eV, against an overlap of 0.38 eV without spin–orbit coupling. A narrow gap or an overlap can change much with the method, and these results with it.", "Within 0.3 eV of their bottom, the conduction bands have minima at a point near k = (0, 0, 0.18) (2 valleys), at a point near k = (0.06, 0.06, 0) (4 valleys, 0.03 eV higher) and at M (one valley, 0.09 eV higher). Here k is in the reciprocal axes of the conventional cell. Valleys with a barrier of under 15 meV between them count as one.", "If the real crystal has a gap, even HSE06 may leave it too narrow or closed, since the structure was relaxed without one, which can move the bonds that set it.", "The undoped values hang on the overlap, and the coefficient above all on the assumption that electrons and holes have the same relaxation time. At 600 and 900 K the two sets disagree even in its sign, so the bands alone don't settle it.", "The highest power factor is sought among the dopings of 10¹⁷ to 10²¹ per cm³ that give the coefficient the carriers' own sign, and leave the Fermi level within 0.5 eV of the overlap. At 600 and 900 K it is still rising at one of those limits. At 300, 600 and 900 K its coefficient is under 100 μV/K in size, so the carriers' own conduction of heat would leave a poor thermoelectric."]}, "run_times": {"this_property": ["r²SCAN+SOC single point with band energies, 4 runs (4 atoms, 864 k-points): from 7 s (bands at 75 k-points) to 9 s (bands at 193 k-points) on 16 vCPUs (AMD EPYC), summing to 31 s.", "BoltzTraP2, band interpolation and Boltzmann transport (4 atoms, 14 bands, 740 irreducible k-points): 45 s on 4 vCPUs (Intel Xeon).", "BoltzTraP2, band interpolation and search for valleys (4 atoms, 14 bands, 740 irreducible k-points): 38 s on 4 vCPUs (Intel Xeon).", "Together these used 14 vCPU-minutes."]}}